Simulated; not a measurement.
{"formula": "YSc2Sn", "space_group": "P4/mmm", "property": "Mössbauer parameters", "of": {"nucleus": "119Sn"}, "method": {"name": "r²SCAN", "program": "dft", "known_error": "In our tests its isomer shifts missed 27 measured ones by 0.12 mm/s on average, and its splittings were typically a quarter off, and too large for tin(II)."}, "notes": ["The parameters are for atoms at rest. Velocities are for the γ ray of 23.87 keV. The splitting has the sign of eQVzz, for the excited level's tabulated quadrupole moment Q of −132 mb (Stone, IAEA, INDC(NDS)-0833, 2021).", "The hyperfine field rests on the calculated magnetic order, leaves out its orbital and dipolar parts, and isn't given as a value. At Sb in Pd₂MnSb it was 15% too large (Phys. Rev. C 13, OSTI 7362589).", "The isomer shift is against CaSnO₃ or SnO₂, from the density at the nucleus by a straight line that is fitted to the measured shifts of 27 sites. How well it ranks similar crystals hasn't been tested.", "Spin–orbit coupling is left out, which can move the gradients at and beside Sn. In our tests it moved some heavy elements' by next to nothing, and Bi's in Bi₂Se₃ by over half.", "The gradients are those of the magnetic state, whose order, uneven filling of the orbitals or slight distortion can give a site a gradient or an asymmetry that the structure's symmetry forbids.", "The remaining notes are on the crystal's structure and ground state.", "r²SCAN can give a metal moments that are too large, or that the real one lacks, and can choose the wrong order."], "structure": {"cell": {"a": 4.631, "c": 4.671}, "sites": [["Y", "1a", 0, 0, 0], ["Sc", "2e", 0, 0.5, 0.5], ["Sn", "1c", 0.5, 0.5, 0]], "relaxed_in": "r²SCAN", "starting_structure": "a calculated one from the Alexandria database"}, "values": {"sites": {"Sn": {"isomer_shift_mm_per_s": 1.59, "quadrupole_splitting_mm_per_s": -0.33, "Vzz_1e21_V_per_m2": 3.95, "asymmetry": 0, "Vzz_axis": "along c", "contact_hyperfine_field_T": null}}}, "ground_state": {"method": "r²SCAN", "program": "dft", "energy_above_hull_meV_per_atom": 102, "magnetic_order": "ferromagnetic"}, "notes_on_the_results": {"notes": ["At Sn the calculation gives a contact hyperfine field of −22.2 T, counted as positive along the crystal's net spin moment.", "By Löwdin's projections, Sn's valence shell holds 1.38 s and 3.48 p electrons, of which the p orbital along the axis of Vzz holds 1.16 electrons, and the two across it 1.16 each on average. These counts move charge from anions to cations, so they compare only between sites with like neighbours, and to about 0.03 electron. In our tests an imbalance of under 0.2 electron followed the gradient poorly. In a few test crystals an s electron was worth about +3.6 mm/s of shift, and a p electron −0.4.", "The remaining notes are on the crystal's structure and ground state.", "Another structure of this formula, one from Alexandria in space group Cmcm, lies 79 meV per atom below the crystal."]}, "run_times": {"this_property": ["r²SCAN single point with electric field gradients, 2 runs (4 atoms, spin-polarised): 18 s (3,888 k-points) and 40 s (9,826 k-points) on 16 vCPUs (AMD EPYC).", "r²SCAN single point (4 atoms, 1,960 k-points, spin-polarised): 29 s on 4 vCPUs (AMD EPYC).", "Together these used 17 vCPU-minutes."]}}